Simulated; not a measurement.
{"formula": "Mg3Pd2Al", "space_group": "Fd-3m", "property": "relaxed structure and formation energy", "method": {"name": "r²SCAN", "program": "dft", "known_error": "On alloys and other crystals with few anions or none in our tests, it missed measured formation enthalpies by 0.05 eV per atom and volumes by 1.5% on average. Its competing phases and elements may have used any of our builds. Put on one zero, their energies agreed within 0.13 meV per atom in nine of ten, but about one magnetic run in fifty ended in another state."}, "notes": ["A learned potential took the relaxation's first steps, and DFT finished it. No distortion of lower symmetry was looked for, except any that an order of spins or orbitals brings, so the crystal may be unstable against one.", "The hull is built from a list of measured and predicted phases of these elements, in the same method. Most of those were relaxed by a learned potential and then loosely by DFT, which in a few left the potential's cell as it was.", "In our tests the cohesive energies of 22 transition metals missed by 0.4 eV per atom on average, and a compound carries its elements' errors in proportion.", "The states at the Fermi level are averaged over about 0.1 eV.", "The formation energy is relative to hcp Mg, fcc Pd (ferromagnetic in r²SCAN, unlike the real metal; the moments lower that metal by about 10 meV per Pd atom) and fcc Al.", "Our list of phases has no other structure of this formula, so none was compared."], "structure": {"origin_choice": 2, "cell": {"a": 11.836}, "sites": [["Mg", "48f", 0.4313, 0.125, 0.125], ["Pd", "32e", 0.2125, 0.2125, 0.2125], ["Al", "16c", 0, 0, 0]], "relaxed_in": "r²SCAN", "before_relaxation": {"source": "a guess, made by putting other elements into another crystal's structure, and relaxing or resizing it with learned potentials", "space_group": "Fd-3m", "origin_choice": 2, "cell": {"a": 11.833}, "sites": [["Mg", "48f", 0.4296, 0.125, 0.125], ["Pd", "32e", 0.2132, 0.2132, 0.2132], ["Al", "16c", 0, 0, 0]]}}, "values": {"formation_energy_eV_per_atom": -0.647, "energy_above_hull_meV_per_atom": 0, "cohesive_energy_eV_per_atom": 3.47, "band_gap_eV": 0.0, "states_at_fermi_level_per_eV_per_atom": 0.4, "unenhanced_sommerfeld_coefficient_mJ_per_K2_per_mol_of_atoms": 0.95, "density_g_per_cm3": 5.01, "volume_Å3_per_atom": 17.27, "magnetic_order": "none", "dimensions_of_bonding": 3, "is_polar": false, "nearest_neighbours_Å": {"Pd–Al": 2.59, "Mg–Pd": 2.74}, "neighbours": {"Mg": "4 Pd (2 at 2.74 and 2 at 2.97 Å), 2 Al at 3.00 Å and 8 Mg (4 at 3.11 and 4 at 3.24 Å)", "Pd": "3 Al at 2.59 Å, 6 Mg (3 at 2.74 and 3 at 2.97 Å) and 3 Pd at 2.93 Å [icosahedron]", "Al": "6 Pd at 2.59 Å and 6 Mg at 3.00 Å [icosahedron]"}, "lowest_mixture_of_other_formulas": [{"formula": "Mg5Pd2", "space_group": "P6_3/mmc", "share_of_atoms": 0.583, "formation_energy_eV_per_atom": -0.468, "structure_is_from": "the Materials Project"}, {"formula": "MgPdAl", "space_group": "Imma", "share_of_atoms": 0.25, "formation_energy_eV_per_atom": -0.648, "structure_is_from": "Alexandria"}, {"formula": "PdAl", "space_group": "P2_13", "share_of_atoms": 0.167, "formation_energy_eV_per_atom": -0.926, "structure_is_from": "the Materials Project"}], "energy_above_that_mixture_meV_per_atom": -58}, "notes_on_the_results": {"notes": ["The relaxed crystal is itself among the listed phases, one built by analogy with a form of Mg₃Pt₂Al.", "No lower state came from starting with parallel spins."]}, "run_times": {"relaxation_and_ground_state": ["The learned potential PET-MAD, first guess at the structure, which DFT may not use (24 atoms): 8 s on 4 vCPUs (Intel Xeon).", "r²SCAN single point, 3 runs (24 atoms): from 12 s (5×5×5 k-mesh, light settings) to 22 s (3×3×3 k-mesh, spin-polarised) on 4 vCPUs (AMD EPYC), summing to 52 s.", "r²SCAN single point, 2 runs (24 atoms, 5×5×5 k-mesh, spin-polarised, light settings): 6 to 10 s each on 16 vCPUs (AMD EPYC).", "r²SCAN relaxation (24 atoms, 5×5×5 k-mesh, 4 steps): 13 s on 16 vCPUs (Intel Xeon).", "r²SCAN single point with band energies (24 atoms, 5×5×5 k-mesh, bands at 29 k-points): 10 s on 16 vCPUs (AMD EPYC).", "Together these used 14 vCPU-minutes."]}}